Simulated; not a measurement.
{"formula": "Ba2AgAu3Ga4", "space_group": "P-4m2", "property": "Mössbauer parameters", "of": {"nucleus": "197Au"}, "method": {"name": "r²SCAN", "program": "dft", "known_error": "Those of linear gold(I) were 11 to 38% too small, and those of square-planar gold(III) up to 1.9 mm/s off, most of all where the measured one is near zero."}, "notes": ["Spin–orbit coupling is left out, which can move the gradients at and beside Au. In our tests it moved some heavy elements' by next to nothing, and Bi's in Bi₂Se₃ by over half.", "The line was fitted to shifts from −1.47 to +2.45 mm/s, so one outside that range may be further off."], "caution": "Some of these results are doubtful; see the notes after them.", "structure": {"cell": {"a": 4.675, "c": 10.474}, "sites": [["Ba", "2g", 0, 0.5, 0.2528], ["Ag", "1a", 0, 0, 0], ["Au", "1b", 0.5, 0.5, 0], ["Au", "2g", 0, 0.5, 0.6242], ["Ga", "1c", 0.5, 0.5, 0.5], ["Ga", "1d", 0, 0, 0.5], ["Ga", "2g", 0, 0.5, 0.8784]], "relaxed_in": "r²SCAN", "starting_structure": "a calculated one from the Alexandria database"}, "values": {"sites": {"Au1": {"isomer_shift_mm_per_s": null, "quadrupole_splitting_mm_per_s": 1.82, "Vzz_1e21_V_per_m2": 17.2, "asymmetry": 0, "Vzz_axis": "along c"}, "Au2": {"isomer_shift_mm_per_s": null, "quadrupole_splitting_mm_per_s": -0.07, "Vzz_1e21_V_per_m2": -0.7, "asymmetry": 0.21, "Vzz_axis": "at right angles to c"}}}, "ground_state": {"method": "r²SCAN", "program": "dft", "energy_above_hull_meV_per_atom": 19, "magnetic_order": "none"}, "notes_on_the_results": {"notes": ["The parameters are for atoms at rest. Velocities are for the γ ray of 77.3 keV. The splitting has the sign of eQVzz, for the ground level's tabulated quadrupole moment Q of +547 mb (Stone, IAEA, INDC(NDS)-0833, 2021). A site's number counts its element's sites in the structure's order.", "At Au1 the isomer shift comes out as +4.13 mm/s.", "At Au2 the isomer shift comes out as +4.54 mm/s.", "At Au2, a coarser mesh of k-points changes the quadrupole splitting by 0.01 mm/s.", "By Löwdin's projections in the DFT code, Au1's d orbitals hold 9.61 electrons, and dxy + dx²−y² − (dxz + dyz)/2 − dz² is −0.02, with z along the axis of Vzz; Au2's d orbitals hold 9.56 electrons, and dxy + dx²−y² − (dxz + dyz)/2 − dz² is +0.01, with z along the axis of Vzz. These counts move charge from anions to cations, so they compare only between sites with like neighbours, and to about 0.03 electron. A positive imbalance makes Vzz more positive, but uneven p orbitals, which aren't counted, often outweigh it.", "The isomer shift is against a source in Pt, from the density at the nucleus by a straight line that is fitted to the measured shifts of 12 sites. It misses those by nearly a fifth of their range, so the shift isn't given as a value."]}, "run_times": {"this_property": ["r²SCAN single point with electric field gradients (10 atoms, 1,690 k-points): 2.5 min on 4 vCPUs (Intel Xeon).", "r²SCAN single point with electric field gradients on a coarser k-mesh as a check (10 atoms, 784 k-points): 68 s on 4 vCPUs (Intel Xeon).", "r²SCAN single point (10 atoms, 384 k-points): 46 s on 4 vCPUs (AMD EPYC).", "Together these used 18 vCPU-minutes."]}}